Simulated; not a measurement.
{"material": "Pd₂B on GaN(10-10)", "family": "contacts to nitride semiconductors", "design": {"semiconductor": "GaN", "face": "(10-10)", "contact": "Pd2B"}, "name": "Pd₂B on GaN(10-10)", "semiconductor": "GaN", "semiconductor_face": "(10-10)", "contact": "Pd2B", "contact_structure": "relaxed from COD 1511294", "contact_space_group": "Pnnm", "spin": "none, so any magnetic order is left out", "terminating_element": null, "segregated_element": null, "method": "Periodic cells of alternating semiconductor and contact, each with two interfaces and its own orientation of the contact, which takes the strain. The learned potential PET-MAD chose each cell's endings and arrangement. Our DFT code then relaxed all but the semiconductor's middle in r²SCAN (PAW, 480 eV). A barrier joins r²SCAN's Fermi level to the bulk's HSE06 band edges through the electrostatic potential in that middle, with spin–orbit coupling in the valence edge. It and the interface energy are means of the cell's two interfaces. The interface energy is against the bulk semiconductor and the strained contact, whose strain energy is the learned potential's, at the chemical potentials given, and against the pure element for any added atoms. A relaxation has settled once its forces are under 0.12 eV/Å and the next step promises under 0.03 eV, or once they are under 0.35 eV/Å and two steps have gained under 0.03 eV.", "check_against_measurements": {"summary": "This method failed its comparison with measurements on such contacts. Against published electron barriers of 13 contacts on GaN and AlN, it was 1.16 eV off (root mean square), though studies of n-type and p-type layers differ by more than that among themselves. Within one study, the difference between two contacts was 1.00 eV off, which is worse than the 0.42 eV of predicting none. AlGaN₂, BN, most compounds and interface energies are unchecked. That comparison came before the search was made to favour stoichiometric faces, and a rerun of most of its cases was still worse than predicting none. The calculated gaps of GaN and AlN are 3.15 and 5.61 eV, against a measured 3.43 (Liu et al., MRS Proceedings) and 6.02 (Physical Review B 82, 075208, 2010). So these values are this method's, and aren't known to be a real contact's.", "properties": {}}, "notes": ["every interface is clean and at 0 K; the search lets the outer 3 to 4 Å of each crystal mix, which for a reactive metal can take up most or all of the contact, as that may be only 11 Å thick", "the search is short and can miss the lowest arrangement, and the barriers have no image lowering or band bending", "the k-mesh is shifted to leave out the zone's centre, so states at a band's very edge aren't sampled; a negative barrier means that the Fermi level lies in the band, and its size is rough", "VASP supplied the band edges' small steps from the k-mesh to the true extrema, and the spin–orbit shift"], "electron_barrier_eV": 0.75, "hole_barrier_eV": 2.41, "hse06_band_gap_eV": 3.15, "interface_energy_J_per_m2": 1.03, "values_are": "means over the cells", "cells_without_a_result": 0, "barrier_standard_error_eV": 0.19, "barrier_standard_error_is": "from the 0.27 eV by which such a contact's cells usually scatter", "chemical_potentials_against_the_elements_eV": {"Ga": -0.65, "N": -0.65, "Pd": -0.21, "B": -0.43}, "cells": [{"contact_face": "(100)", "contact_strains_percent": [1.3, 1.1], "area_angstrom2": 33.1, "formula": "B12Ga32N32Pd20", "electron_barrier_eV": 0.78, "hole_barrier_eV": 2.37, "interface_energy_J_per_m2": 0.88, "k_mesh": [6, 6, 1], "largest_force_eV_per_angstrom": 0.048, "relaxation_settled": true, "thickest_mixed_layer_angstrom": 0.0, "contact_atoms": 32, "contact_atoms_over_3.6_angstrom_from_the_semiconductors": 20, "structure_from_the_learned_potential": {"lattice_angstrom": [[3.188, 5.194, 0.0], [-3.188, 5.194, 0.0], [1.602, 0.013, 34.591]], "species": ["B", "B", "Pd", "Pd", "Pd", "Pd", "B", "B", "Ga", "Ga", "N", "N", "N", "N", "Ga", "Ga", "Ga", "Ga", "N", "N", "N", "N", "Ga", "Ga", "Ga", "N", "Ga", "N", "Ga", "N", "Ga", "N", "Ga", "N", "Ga", "N", "Ga", "N", "Ga", "N", "Ga", "N", "Ga", "N", "Ga", "N", "Ga", "N", "Ga", "N", "Ga", "N", "Ga", "N", "Ga", "N", "Ga", "Ga", "N", "N", "N", "N", "Ga", "Ga", "Ga", "Ga", "N", "N", "N", "N", "Ga", "Ga", "B", "B", "Pd", "Pd", "Pd", "Pd", "B", "B", "Pd", "Pd", "Pd", "Pd", "B", "B", "Pd", "Pd", "Pd", "Pd", "B", "B", "Pd", "Pd", "Pd", "Pd"], "cartesian_positions_angstrom": [[-0.002, 5.317, -13.766], [-0.002, 0.123, -13.766], [-0.004, 8.654, -12.738], [-0.004, 3.46, -12.738], [1.593, 6.178, -12.598], [-1.595, 6.178, -12.598], [-1.595, 2.824, -11.426], [1.593, 2.824, -11.426], [-1.594, 5.288, -10.234], [1.595, 5.288, -10.234], [-1.594, 3.253, -10.067], [1.594, 3.253, -10.067], [-0.0, 0.631, -9.215], [-0.0, 5.825, -9.215], [0.0, 2.568, -9.146], [-0.0, 7.762, -9.146], [-0.0, 10.38, -7.361], [-0.0, 5.186, -7.361], [-0.0, 8.425, -7.348], [-0.0, 3.231, -7.348], [-1.595, 5.828, -6.451], [1.594, 5.828, -6.451], [-1.594, 7.782, -6.418], [1.594, 7.782, -6.418], [1.594, 5.195, -4.593], [1.594, 3.239, -4.603], [-1.594, 5.195, -4.593], [-1.595, 3.239, -4.603], [0.0, 2.599, -3.682], [0.0, 0.642, -3.682], [0.0, 7.792, -3.682], [0.0, 5.836, -3.682], [0.0, 0.002, -1.841], [0.0, 8.433, -1.841], [0.0, 5.196, -1.841], [0.0, 3.239, -1.841], [1.594, 2.599, -0.92], [-1.594, 5.836, -0.92], [-1.594, 2.599, -0.92], [1.594, 5.836, -0.92], [-1.594, 5.196, 0.92], [-1.594, 3.239, 0.92], [1.594, 5.196, 0.92], [1.594, 3.239, 0.92], [0.0, 7.792, 1.841], [0.0, 5.836, 1.841], [0.0, 2.599, 1.841], [0.0, 0.642, 1.841], [0.0, 5.196, 3.682], [0.0, 3.239, 3.682], [0.0, 0.002, 3.682], [0.0, 8.433, 3.682], [-1.594, 2.601, 4.593], [1.594, 5.838, 4.603], [1.595, 2.601, 4.593], [-1.595, 5.838, 4.603], [1.595, 5.192, 6.418], [-1.594, 5.192, 6.418], [-1.594, 3.238, 6.451], [1.595, 3.238, 6.451], [-0.0, 5.837, 7.348], [-0.0, 0.643, 7.348], [0.001, 2.598, 7.361], [0.001, 7.792, 7.361], [0.001, 5.179, 9.146], [0.001, 10.373, 9.146], [0.001, 3.241, 9.215], [0.001, 8.435, 9.215], [1.595, 5.863, 10.068], [-1.593, 5.863, 10.068], [-1.592, 2.705, 10.232], [1.596, 2.705, 10.232], [1.595, 5.434, 11.427], [-1.593, 5.434, 11.426], [-1.589, 3.593, 12.6], [1.599, 3.593, 12.6], [0.001, 0.876, 12.734], [0.001, 6.07, 12.734], [0.004, 7.927, 13.77], [0.004, 2.733, 13.77], [-1.59, 7.176, 14.944], [1.598, 7.176, 14.944], [0.005, 9.664, 15.043], [0.005, 4.471, 15.043], [1.599, 5.36, 16.124], [-1.59, 5.36, 16.124], [0.006, 6.183, 17.237], [0.006, 0.989, 17.237], [1.601, 3.585, 17.356], [-1.588, 3.585, 17.356], [0.005, 7.958, 18.472], [0.005, 2.764, 18.472], [-1.59, 7.068, 19.551], [1.599, 7.068, 19.551], [0.006, 9.776, 19.649], [0.006, 4.582, 19.649]]}, "structure_relaxed_in_r2scan": {"lattice_angstrom": [[3.188, 5.194, 0.0], [-3.188, 5.194, 0.0], [1.598, -0.039, 34.562]], "species": ["B", "B", "Pd", "Pd", "Pd", "Pd", "B", "B", "Ga", "Ga", "N", "N", "N", "N", "Ga", "Ga", "Ga", "Ga", "N", "N", "N", "N", "Ga", "Ga", "Ga", "N", "Ga", "N", "Ga", "N", "Ga", "N", "Ga", "N", "Ga", "N", "Ga", "N", "Ga", "N", "Ga", "N", "Ga", "N", "Ga", "N", "Ga", "N", "Ga", "N", "Ga", "N", "Ga", "N", "Ga", "N", "Ga", "Ga", "N", "N", "N", "N", "Ga", "Ga", "Ga", "Ga", "N", "N", "N", "N", "Ga", "Ga", "B", "B", "Pd", "Pd", "Pd", "Pd", "B", "B", "Pd", "Pd", "Pd", "Pd", "B", "B", "Pd", "Pd", "Pd", "Pd", "B", "B", "Pd", "Pd", "Pd", "Pd"], "cartesian_positions_angstrom": [[-0.001, 5.394, -13.76], [-0.001, 0.201, -13.76], [-0.001, 8.728, -12.679], [-0.001, 3.534, -12.679], [1.594, 6.263, -12.59], [-1.595, 6.263, -12.59], [-1.595, 2.846, -11.413], [1.594, 2.846, -11.413], [-1.594, 5.312, -10.273], [1.594, 5.312, -10.273], [-1.594, 3.267, -10.048], [1.594, 3.267, -10.048], [-0.0, 0.643, -9.212], [-0.0, 5.837, -9.212], [-0.0, 2.578, -9.146], [-0.0, 7.772, -9.146], [-0.0, 10.39, -7.382], [-0.0, 5.196, -7.382], [-0.0, 8.434, -7.336], [-0.0, 3.24, -7.337], [-1.594, 5.834, -6.445], [1.594, 5.834, -6.445], [-1.594, 7.787, -6.424], [1.594, 7.787, -6.424], [1.594, 5.196, -4.606], [1.594, 3.24, -4.593], [-1.594, 5.196, -4.606], [-1.594, 3.24, -4.593], [0.0, 2.599, -3.682], [0.0, 0.642, -3.682], [0.0, 7.792, -3.682], [0.0, 5.836, -3.682], [0.0, 0.002, -1.841], [0.0, 8.433, -1.841], [0.0, 5.196, -1.841], [0.0, 3.239, -1.841], [1.594, 2.599, -0.92], [-1.594, 5.836, -0.92], [-1.594, 2.599, -0.92], [1.594, 5.836, -0.92], [-1.594, 5.196, 0.92], [-1.594, 3.239, 0.92], [1.594, 5.196, 0.92], [1.594, 3.239, 0.92], [0.0, 7.792, 1.841], [0.0, 5.836, 1.841], [0.0, 2.599, 1.841], [0.0, 0.642, 1.841], [0.0, 5.196, 3.682], [0.0, 3.239, 3.682], [0.0, 0.002, 3.682], [0.0, 8.433, 3.682], [-1.594, 2.598, 4.604], [1.594, 5.836, 4.594], [1.594, 2.598, 4.604], [-1.594, 5.836, 4.594], [1.594, 5.184, 6.424], [-1.594, 5.184, 6.424], [-1.594, 3.231, 6.445], [1.595, 3.231, 6.445], [0.0, 5.83, 7.337], [0.0, 0.636, 7.337], [0.0, 2.591, 7.38], [0.0, 7.785, 7.38], [0.001, 5.164, 9.146], [0.001, 10.358, 9.146], [0.001, 3.229, 9.211], [0.001, 8.423, 9.211], [1.595, 5.85, 10.05], [-1.593, 5.85, 10.05], [-1.593, 2.701, 10.272], [1.595, 2.701, 10.272], [1.595, 5.421, 11.413], [-1.593, 5.421, 11.413], [-1.592, 3.641, 12.591], [1.596, 3.641, 12.591], [0.002, 0.908, 12.682], [0.002, 6.102, 12.682], [0.002, 7.961, 13.76], [0.002, 2.767, 13.76], [-1.592, 7.21, 14.914], [1.596, 7.21, 14.914], [0.002, 9.684, 15.041], [0.002, 4.49, 15.041], [1.597, 5.396, 16.082], [-1.592, 5.396, 16.082], [0.002, 6.269, 17.172], [0.002, 1.075, 17.172], [1.597, 3.672, 17.392], [-1.591, 3.672, 17.392], [0.003, 7.989, 18.481], [0.003, 2.795, 18.481], [-1.591, 7.082, 19.522], [1.597, 7.082, 19.522], [0.003, 9.802, 19.648], [0.003, 4.608, 19.648]]}}, {"contact_face": "(001)", "contact_strains_percent": [1.5, 1.1], "area_angstrom2": 49.7, "formula": "B17Ga45N43Pd35", "electron_barrier_eV": 0.71, "hole_barrier_eV": 2.44, "interface_energy_J_per_m2": 1.18, "rough_electron_barriers_at_the_semiconductors_upper_and_lower_faces_from_the_field_in_its_middle_eV": [0.65, 0.77], "k_mesh": [6, 4, 1], "largest_force_eV_per_angstrom": 0.09, "relaxation_settled": true, "thickest_mixed_layer_angstrom": 0.4, "contact_atoms": 52, "contact_atoms_over_3.6_angstrom_from_the_semiconductors": 30, "structure_from_the_learned_potential": {"lattice_angstrom": [[0.0, 5.194, 0.0], [-9.565, 0.0, 0.0], [0.1, 2.476, 34.171]], "species": ["Pd", "Pd", "Pd", "B", "Pd", "B", "Pd", "B", "Pd", "Pd", "Pd", "Pd", "B", "Pd", "Pd", "Ga", "Ga", "N", "B", "Ga", "Ga", "N", "N", "Ga", "N", "N", "N", "N", "Ga", "Ga", "Ga", "Ga", "N", "Ga", "N", "Ga", "N", "Ga", "N", "Ga", "N", "Ga", "N", "Ga", "N", "Ga", "N", "Ga", "N", "Ga", "N", "Ga", "N", "Ga", "N", "Ga", "N", "Ga", "N", "Ga", "N", "Ga", "N", "Ga", "N", "Ga", "N", "Ga", "N", "Ga", "N", "Ga", "N", "Ga", "N", "Ga", "N", "Ga", "N", "Ga", "Ga", "Ga", "N", "N", "N", "N", "Ga", "N", "Ga", "Ga", "N", "Ga", "Ga", "N", "Ga", "N", "N", "N", "Ga", "N", "N", "Ga", "Ga", "B", "B", "Ga", "Pd", "Pd", "Pd", "Pd", "Pd", "Pd", "Pd", "B", "B", "Pd", "B", "B", "Pd", "Pd", "Pd", "Pd", "B", "B", "Pd", "Pd", "Pd", "Pd", "B", "B", "Pd", "Pd", "Pd", "Pd", "B", "B", "Pd", "Pd", "Pd", "Pd"], "cartesian_positions_angstrom": [[-5.124, 4.848, -12.776], [-0.299, 4.928, -12.682], [-7.589, 1.297, -12.649], [-3.936, 2.99, -12.661], [-2.732, 1.237, -12.465], [-8.967, 3.034, -12.453], [-2.54, 3.803, -11.278], [-6.334, 0.428, -11.23], [-7.464, 3.808, -11.236], [-5.142, 2.208, -11.158], [-0.266, 2.111, -10.684], [-0.266, 4.751, -9.94], [-2.214, 0.239, -9.932], [-4.938, 4.858, -9.882], [-7.491, 0.887, -9.596], [-3.347, 2.686, -9.247], [-6.44, 3.0, -9.104], [-3.127, 0.776, -9.059], [-0.036, 3.075, -8.79], [-9.552, 0.078, -7.513], [-6.359, 0.074, -7.414], [0.004, 3.15, -7.394], [-3.191, 3.258, -7.376], [-3.182, 5.201, -7.294], [-6.388, 3.308, -7.23], [-7.989, 0.633, -6.464], [-1.552, 0.621, -6.451], [-4.784, 0.674, -6.428], [-1.63, 2.565, -6.442], [-4.773, 2.621, -6.411], [-7.958, 2.572, -6.407], [-4.788, 0.009, -4.584], [-4.777, 3.25, -4.592], [-1.58, -0.003, -4.594], [-1.592, 3.233, -4.628], [-7.976, -0.003, -4.6], [-7.984, 3.236, -4.603], [-6.377, 2.599, -3.682], [-6.377, 0.642, -3.682], [-3.188, 2.599, -3.682], [-3.188, 0.642, -3.682], [0.0, 2.599, -3.682], [0.0, 0.642, -3.682], [-3.188, 0.002, -1.841], [-3.188, 3.239, -1.841], [0.0, 0.002, -1.841], [0.0, 3.239, -1.841], [-6.377, 0.002, -1.841], [-6.377, 3.239, -1.841], [-4.783, 2.599, -0.92], [-4.783, 0.642, -0.92], [-1.594, 2.599, -0.92], [-1.594, 0.642, -0.92], [-7.971, 2.599, -0.92], [-7.971, 0.642, -0.92], [-1.594, 0.002, 0.92], [-1.594, 3.239, 0.92], [-7.971, 0.002, 0.92], [-7.971, 3.239, 0.92], [-4.783, 0.002, 0.92], [-4.783, 3.239, 0.92], [-3.188, 2.599, 1.841], [-3.188, 0.642, 1.841], [0.0, 2.599, 1.841], [0.0, 0.642, 1.841], [-6.377, 2.599, 1.841], [-6.377, 0.642, 1.841], [0.0, 0.002, 3.682], [0.0, 3.239, 3.682], [-6.377, 0.002, 3.682], [-6.377, 3.239, 3.682], [-3.188, 0.002, 3.682], [-3.188, 3.239, 3.682], [-1.591, 2.599, 4.588], [-1.591, 0.643, 4.605], [-7.972, 2.601, 4.592], [-7.975, 0.643, 4.608], [-4.784, 2.598, 4.59], [-4.784, 0.642, 4.604], [-1.584, 5.192, 6.425], [-4.787, 5.189, 6.425], [-7.978, 5.197, 6.43], [-1.583, 3.239, 6.437], [-7.979, 3.243, 6.445], [-4.786, 3.233, 6.443], [-3.178, 0.633, 7.341], [-3.178, 2.585, 7.324], [-6.391, 0.642, 7.356], [-6.386, 2.598, 7.347], [-9.564, 2.611, 7.366], [0.001, 0.652, 7.392], [-3.195, 5.157, 9.142], [-6.369, 5.176, 9.163], [-3.172, 3.215, 9.17], [-9.562, 5.198, 9.2], [-6.389, 3.238, 9.195], [-0.001, 3.265, 9.217], [-4.782, 0.627, 10.012], [-4.775, 2.596, 10.108], [-1.608, 0.644, 10.154], [-7.965, 0.702, 10.178], [-1.595, 2.692, 10.203], [-7.973, 2.732, 10.247], [-7.961, 0.298, 11.528], [-1.644, 0.33, 11.56], [-4.641, 0.086, 11.858], [-2.615, 3.798, 12.27], [-0.444, 1.954, 12.421], [-7.751, 3.704, 12.488], [-5.014, 2.527, 12.563], [-7.608, 1.15, 13.542], [-2.852, 1.134, 13.671], [-0.435, 4.677, 13.752], [-1.591, 2.877, 13.859], [-6.448, 2.889, 13.959], [-5.402, 4.82, 14.116], [-8.771, 0.311, 15.222], [-3.91, 0.359, 15.349], [-2.786, 3.712, 15.381], [-0.408, 2.101, 15.397], [-5.152, 2.142, 15.442], [-7.667, 3.671, 15.438], [-6.39, 2.919, 16.942], [-1.567, 2.95, 16.947], [-5.132, 4.712, 16.953], [-0.376, 4.747, 16.903], [-2.757, 1.128, 16.916], [-7.58, 1.084, 16.842], [-3.935, 0.326, 18.458], [-8.754, 0.355, 18.462], [-5.159, 2.119, 18.438], [-0.374, 2.154, 18.486], [-2.731, 3.718, 18.507], [-7.561, 3.724, 18.466], [-6.359, 2.9, 19.969], [-1.556, 2.947, 20.105], [-5.116, 4.72, 19.997], [-0.358, 4.762, 20.076], [-2.709, 1.126, 19.97], [-7.544, 1.108, 20.01]]}, "structure_relaxed_in_r2scan": {"lattice_angstrom": [[0.0, 5.194, 0.0], [-9.565, 0.0, 0.0], [0.226, 2.533, 34.092]], "species": ["Pd", "Pd", "Pd", "B", "Pd", "B", "Pd", "B", "Pd", "Pd", "Pd", "Pd", "B", "Pd", "Pd", "Ga", "Ga", "N", "B", "Ga", "Ga", "N", "N", "Ga", "N", "N", "N", "N", "Ga", "Ga", "Ga", "Ga", "N", "Ga", "N", "Ga", "N", "Ga", "N", "Ga", "N", "Ga", "N", "Ga", "N", "Ga", "N", "Ga", "N", "Ga", "N", "Ga", "N", "Ga", "N", "Ga", "N", "Ga", "N", "Ga", "N", "Ga", "N", "Ga", "N", "Ga", "N", "Ga", "N", "Ga", "N", "Ga", "N", "Ga", "N", "Ga", "N", "Ga", "N", "Ga", "Ga", "Ga", "N", "N", "N", "N", "Ga", "N", "Ga", "Ga", "N", "Ga", "Ga", "N", "Ga", "N", "N", "N", "Ga", "N", "N", "Ga", "Ga", "B", "B", "Ga", "Pd", "Pd", "Pd", "Pd", "Pd", "Pd", "Pd", "B", "B", "Pd", "B", "B", "Pd", "Pd", "Pd", "Pd", "B", "B", "Pd", "Pd", "Pd", "Pd", "B", "B", "Pd", "Pd", "Pd", "Pd", "B", "B", "Pd", "Pd", "Pd", "Pd"], "cartesian_positions_angstrom": [[-5.185, 4.812, -12.73], [-0.375, 4.842, -12.661], [-7.687, 1.233, -12.598], [-4.018, 2.943, -12.613], [-2.745, 1.225, -12.336], [-9.008, 2.959, -12.437], [-2.635, 3.812, -11.268], [-6.402, 0.384, -11.196], [-7.528, 3.777, -11.201], [-5.198, 2.171, -11.091], [-0.356, 2.067, -10.631], [-0.353, 4.696, -9.933], [-2.266, 0.378, -10.098], [-4.998, 4.877, -9.824], [-7.591, 0.898, -9.59], [-3.309, 2.713, -9.232], [-6.463, 2.981, -9.089], [-3.131, 0.792, -9.085], [-0.029, 3.03, -8.787], [-9.512, 0.112, -7.54], [-6.36, 0.091, -7.438], [0.016, 3.184, -7.384], [-3.185, 3.279, -7.357], [-3.158, 5.224, -7.326], [-6.387, 3.318, -7.215], [-7.972, 0.649, -6.431], [-1.535, 0.641, -6.458], [-4.767, 0.683, -6.438], [-1.618, 2.582, -6.448], [-4.767, 2.629, -6.417], [-7.955, 2.583, -6.393], [-4.788, 0.013, -4.604], [-4.777, 3.253, -4.583], [-1.578, 0.004, -4.613], [-1.59, 3.239, -4.62], [-7.973, 0.0, -4.602], [-7.982, 3.243, -4.583], [-6.377, 2.599, -3.682], [-6.377, 0.642, -3.682], [-3.188, 2.599, -3.682], [-3.188, 0.642, -3.682], [0.0, 2.599, -3.682], [0.0, 0.642, -3.682], [-3.188, 0.002, -1.841], [-3.188, 3.239, -1.841], [0.0, 0.002, -1.841], [0.0, 3.239, -1.841], [-6.377, 0.002, -1.841], [-6.377, 3.239, -1.841], [-4.783, 2.599, -0.92], [-4.783, 0.642, -0.92], [-1.594, 2.599, -0.92], [-1.594, 0.642, -0.92], [-7.971, 2.599, -0.92], [-7.971, 0.642, -0.92], [-1.594, 0.002, 0.92], [-1.594, 3.239, 0.92], [-7.971, 0.002, 0.92], [-7.971, 3.239, 0.92], [-4.783, 0.002, 0.92], [-4.783, 3.239, 0.92], [-3.188, 2.599, 1.841], [-3.188, 0.642, 1.841], [0.0, 2.599, 1.841], [0.0, 0.642, 1.841], [-6.377, 2.599, 1.841], [-6.377, 0.642, 1.841], [0.0, 0.002, 3.682], [0.0, 3.239, 3.682], [-6.377, 0.002, 3.682], [-6.377, 3.239, 3.682], [-3.188, 0.002, 3.682], [-3.188, 3.239, 3.682], [-1.59, 2.598, 4.593], [-1.59, 0.643, 4.599], [-7.974, 2.6, 4.603], [-7.975, 0.643, 4.606], [-4.786, 2.599, 4.598], [-4.785, 0.642, 4.601], [-1.588, 5.19, 6.43], [-4.796, 5.191, 6.435], [-7.983, 5.195, 6.441], [-1.586, 3.239, 6.429], [-7.984, 3.241, 6.445], [-4.798, 3.236, 6.438], [-3.182, 0.64, 7.329], [-3.186, 2.592, 7.325], [-6.398, 0.644, 7.36], [-6.394, 2.6, 7.372], [-9.571, 2.611, 7.381], [-0.007, 0.651, 7.39], [-3.21, 5.171, 9.142], [-6.379, 5.183, 9.186], [-3.185, 3.231, 9.143], [-9.575, 5.197, 9.21], [-6.405, 3.244, 9.204], [-0.016, 3.264, 9.217], [-4.786, 0.646, 10.012], [-4.778, 2.621, 10.132], [-1.618, 0.659, 10.146], [-7.982, 0.701, 10.175], [-1.621, 2.702, 10.209], [-7.99, 2.737, 10.29], [-7.998, 0.282, 11.533], [-1.675, 0.336, 11.559], [-4.618, 0.094, 11.87], [-2.601, 3.792, 12.268], [-0.439, 1.931, 12.4], [-7.75, 3.708, 12.512], [-4.994, 2.573, 12.569], [-7.606, 1.139, 13.519], [-2.861, 1.148, 13.665], [-0.434, 4.668, 13.734], [-1.589, 2.873, 13.865], [-6.445, 2.869, 13.961], [-5.404, 4.824, 14.114], [-8.762, 0.308, 15.214], [-3.905, 0.35, 15.345], [-2.758, 3.729, 15.384], [-0.39, 2.09, 15.367], [-5.116, 2.144, 15.416], [-7.648, 3.685, 15.438], [-6.356, 2.918, 16.925], [-1.544, 2.945, 16.941], [-5.089, 4.682, 16.942], [-0.351, 4.728, 16.878], [-2.748, 1.155, 16.896], [-7.566, 1.114, 16.82], [-3.907, 0.324, 18.441], [-8.722, 0.351, 18.43], [-5.151, 2.082, 18.411], [-0.344, 2.13, 18.462], [-2.699, 3.726, 18.51], [-7.518, 3.754, 18.445], [-6.306, 2.918, 19.941], [-1.528, 2.933, 20.088], [-5.084, 4.725, 19.998], [-0.307, 4.732, 20.049], [-2.66, 1.11, 19.942], [-7.507, 1.125, 19.976]]}}], "notes_on_the_results": {"known_limit": "This design's search didn't favour stoichiometric faces.", "notes": ["the chemical potentials given are in the middle of the range that the two crystals allow; the search could add or remove atoms at those, as if from a reservoir, and the interface energy includes what that gained; had the two crystals been their only source, with pure elements left over, the same cells would give about 1.3 J/m², or less if those elements reacted in turn"]}, "run_times": ["structure search with the learned potential PET-MAD, 3 runs (96 to 140 atoms): 569 to 705 s each on 16 vCPUs (AMD EPYC).", "r²SCAN relaxation in our DFT code, 2 runs (96 to 140 atoms): 208 to 218 s each on 16 vCPUs (AMD EPYC).", "r²SCAN single point in our DFT code (96 atoms): 315 s on 16 vCPUs (AMD EPYC).", "r²SCAN single point in our DFT code (140 atoms): 351 s on 16 vCPUs (Intel Xeon)."]}